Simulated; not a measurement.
{"formula": "MgUF5", "space_group": "C2/c", "property": "effective masses", "method": {"name": "r²SCAN+U without spin–orbit coupling or phonons, as the bare bands' conductivity masses, averaged over each edge's carriers at 300 K", "program": "The DFT code and BoltzTraP2 26.3.1"}, "notes": ["A carrier's mass is the harmonic mean over directions.", "The distance to the next band is the least at one k-point, among the states within 0.1 eV of the edge.", "A density-of-states mass is that of one band with both spins which would hold as many carriers.", "The moments are held in their order, which a real crystal may have lost at 300 K. Another order, even of nearly the same energy, can halve or double a heavy mass.", "Values are capped at 50 mₑ. A heavier mass is only rough, and the interpolation's noise can make it far too light.", "These masses can depend strongly on the U, and with the same U two codes differed by a quarter in one of our tests. Real carriers in such a crystal may hop as small polarons, which are left out.", "In reality an actinide's 5f bands are much changed by spin–orbit coupling and by correlation, which are left out, so the figures for any edge that is made of them are only a rough guide.", "Coordinates of k are in the reciprocal axes of the conventional cell.", "The remaining notes are on the crystal's structure and ground state.", "The ground state's moments on uranium are the spins alone, without the orbital moments that spin–orbit coupling brings. The real moments on uranium, and their order, may be quite different, or they may vanish.", "In our tests on UO₂, CeO₂ and CeF₃, the gap in r²SCAN+U was about 1 to 3 eV too narrow (against the measured gaps in Chen and Kaltsoyannis, J. Phys. Chem. C 126, 11426, 2022; Lukens et al., Chemical Science, 2023; and Itoh et al., Journal of Luminescence, 2009).", "With spin–orbit coupling a gap in r²SCAN+U is usually too narrow, so it needn't be nearer the real one than the gap without.", "r²SCAN+U can choose the wrong magnetic order, or give one to a crystal that really has none."], "caution": "Some of these results are doubtful; see the notes after them.", "structure": {"cell": {"a": 9.244, "b": 6.667, "c": 7.905, "beta": 115.04}, "sites": [["Mg", "4a", 0, 0, 0], ["U", "4e", 0, 0.4472, 0.25], ["F", "4e", 0, 0.0793, 0.25], ["F", "8f", -0.0004, 0.2976, 0.9663], ["F", "8f", 0.2317, 0.0018, 0.6152]], "relaxed_in": "r²SCAN+U (U = 1 eV on uranium)", "starting_structure": "a calculated one from the Alexandria database"}, "values": {"electron_mass_mₑ": 0.55, "electron_masses_by_direction_mₑ": {"along b": 0.54, "along c": 0.55, "normal to the bc plane": 0.57}, "electron_density_of_states_mass_mₑ": 0.35, "effective_density_of_conduction_states_at_300_K_per_cm3": 5.1e+18, "conduction_bottom_at": "Γ", "distance_to_the_next_conduction_band_of_its_spin_eV": 0.54, "distance_to_the_conduction_bottom_of_the_other_spin_eV": 0.14, "hole_mass_mₑ": 44, "hole_masses_by_direction_mₑ": {"at 3° from c": 19, "along b": "over 50", "at 3° from the normal to the bc plane": "over 50"}, "hole_density_of_states_mass_mₑ": 16, "effective_density_of_valence_states_at_300_K_per_cm3": 1.6e+21, "valence_top_at": "zone-boundary point k = (1, 0, 0)", "distance_to_the_next_valence_band_of_its_spin_eV": 0.0, "distance_to_the_valence_top_of_the_other_spin_eV": "over 3"}, "ground_state": {"method": "r²SCAN+U", "program": "dft", "energy_above_hull_meV_per_atom": 108, "magnetic_order": "ferromagnetic", "kind_of_order_is_decided_in_this_method": false}, "notes_on_the_results": {"notes": ["Holes, whose edge lies at the zone-boundary point k = (1, 0, 0): 18.9 mₑ at 3° from c, 90 along b and 240 at 3° from the normal to the bc plane, with a harmonic mean of 44.0. Their density-of-states mass, that of one band with both spins which would hold as many carriers as all their valleys do, is 15.9 mₑ. At the edge's own wavevector, the next band of its spin lies 0.09 eV lower. Among the states within 0.1 eV of the edge, that vertical distance falls to zero. The other spin's edge lies about 5.69 eV lower.", "The remaining notes are on the crystal's structure and ground state.", "The magnetic order is undecided, since the lowest states are too close to rank with confidence.", "The gap depends on the order: in r²SCAN+U and on the same k-points, another state, with opposed spins and no net moment, has a gap that is 0.08 eV wider."], "on_the_method": {"known_error": "We have no test on magnets or on bands as narrow as its holes', whose masses depend strongly on the functional and the U, and whose real carriers often hop as small polarons."}}, "run_times": {"this_property": ["r²SCAN+U single point with band energies, 5 runs (14 atoms, 192 k-points, spin-polarised): from 43 s (bands at 155 k-points) to 3.3 min (bands at 320 k-points) on 16 vCPUs (Intel Xeon), summing to 7.2 min.", "BoltzTraP2, band interpolation and Boltzmann transport (14 atoms, 8 bands, 355 irreducible k-points): 6 s on 4 vCPUs (Intel Xeon).", "Together these used 1.9 vCPU-hours."]}}